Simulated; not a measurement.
{"formula": "Cu9In11Se20", "space_group": "I-4", "property": "Bader charges", "method": {"name": "r²SCAN+rVV10, with Bader's analysis of the density", "program": "our DFT code", "known_error": "In our tests on over 100 crystals, our DFT code's and VASP's mean charges of an element differed by 0.01 e in the median, and by about 0.3 e at most, in perchlorates, where our DFT code's match a calculation with all the electrons."}, "notes": ["Sites are numbered by element in the order of the structure's list, and are given only where an element's atoms differ by 0.05 e or more.", "A Bader charge is not an oxidation state: in a salt it's usually smaller, and in an alloy it also counts how the atoms share the space.", "Our own script averages the atoms' charges, and gives any maximum of the density on a bond between two like atoms of a non-metal or metalloid to those atoms.", "The remaining notes are on the crystal's structure and ground state.", "r²SCAN+rVV10 puts Cu's and Ag's filled d levels too high, so such a compound's gap is typically 0.6 to 1.1 eV too narrow, and can close."], "structure": {"cell": {"a": 13.037, "c": 11.774}, "sites": [["Cu", "2a", 0, 0, 0], ["Cu", "8g", 0.0998, 0.292, 0.4887], ["Cu", "8g", 0.103, 0.7993, 0.2509], ["In", "2b", 0, 0, 0.5], ["In", "2c", 0, 0.5, 0.25], ["In", "2d", 0, 0.5, 0.75], ["In", "8g", 0.0946, 0.8051, 0.7496], ["In", "8g", 0.1046, 0.2933, 0.0088], ["Se", "8g", 0.0337, 0.1408, 0.1299], ["Se", "8g", 0.0456, 0.6617, 0.373], ["Se", "8g", 0.0642, 0.6625, 0.9013], ["Se", "8g", 0.0647, 0.1562, 0.6215], ["Se", "8g", 0.2437, 0.7463, 0.1307]], "relaxed_in": "r²SCAN+rVV10", "starting_structure": "a calculated one from the Materials Project"}, "values": {"mean_charges_e": {"Cu": 0.42, "In": 1.05, "Se": -0.77}, "charges_of_unlike_sites_e": {"In1": 1.09, "In2": 1.1, "In3": 0.63, "In4": 1.09, "In5": 1.1, "Se1": -0.75, "Se2": -0.76, "Se3": -0.81, "Se4": -0.75, "Se5": -0.75}, "mean_basin_volumes_Å3": {"Cu": 15.6, "In": 22.1, "Se": 30.8}}, "ground_state": {"method": "r²SCAN+rVV10", "program": "our DFT code", "energy_above_hull_meV_per_atom": 46, "magnetic_order": "none"}, "run_times": {"this_property": ["Our DFT code, r²SCAN+rVV10 single point with Bader charges (40 atoms, 45 k-points): 2.6 min on 16 vCPUs (Intel Xeon)."]}}